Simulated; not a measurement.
{"formula": "NaHoS2", "space_group": "R-3m", "property": "Seebeck coefficient against doping and temperature", "of": {"carriers": "holes"}, "method": {"name": "Boltzmann equation at a constant relaxation time, on r²SCAN's bands with spin–orbit coupling", "program": "VASP 6.6.1 and BoltzTraP2 26.3.1", "known_error": "In our only tests with gaps over 1 eV in r²SCAN, on three oxides and TiCoSb, whose gaps reach 2.2 eV, it fell short of all 14 measured coefficients, typically by a third."}, "notes": ["The bands are VASP's, with its own PAW files, since our DFT code can't give spin–orbit coupling with the PAW files that we made to hold 4f in the core. So their gap without the coupling can differ from the ground state's.", "BoltzTraP2 interpolated the bands from 242 k-points that symmetry leaves distinct, and misses further points near the edges by about 1 meV.", "Each mass is that of one parabolic band with as many holes and the same conductivity or Seebeck coefficient.", "The values without an axis are for grains of all orientations side by side.", "While one sign of carrier conducts, the coefficient depends on how the relaxation time changes with energy, and not on its length. The second set of values has scattering in proportion to the density of states, which in doped crystals missed measurements by more, nearly always falling short, and sometimes had the wrong sign.", "Doping only moves the Fermi level in the static crystal's bands, which is crude at 10²¹ per cm³. Phonon drag and polarons are left out, and whether the crystal can be so doped or so heated isn't calculated.", "The remaining notes are on the crystal's structure and ground state.", "Ho is calculated as trivalent, with its 4f electrons held in the core, so their moment and levels are left out. Its PAW file is pslibrary's, regenerated with an added f projector that was set by agreement with VASP.", "The gap in r²SCAN is usually too narrow, but the 4f levels that are left out, above all Pr's and Tb's, can really lie inside a wide gap, and make the real one narrower still."], "caution": "The crystal's structure or ground state is in some doubt; see the notes after the results.", "values": {"net_doping_per_cm3": [1e+18, 1e+19, 1e+20, 1e+21], "seebeck_coefficient_microvolt_per_K": {"300 K": [519, 326, 173, 88], "600 K": [683, 486, 299, 146], "900 K": [758, 560, 365, 186]}, "seebeck_coefficient_with_scattering_by_density_of_states_microvolt_per_K": {"300 K": [416, 224, 64, 52], "600 K": [553, 356, 175, 85], "900 K": [643, 445, 256, 116]}, "seebeck_coefficient_by_axis_microvolt_per_K": {"a": {"300 K": [511, 318, 162, 88], "600 K": [673, 476, 291, 146], "900 K": [754, 557, 362, 188]}, "c": {"300 K": [591, 399, 244, 90], "600 K": [729, 531, 336, 146], "900 K": [770, 572, 374, 178]}}, "conductivity_over_relaxation_time_1e18_per_ohm_m_s": {"300 K": [0.028, 0.28, 2.3, 17], "600 K": [0.021, 0.2, 2.0, 18], "900 K": [0.018, 0.18, 1.8, 17]}, "conductivity_over_relaxation_time_by_axis_1e18_per_ohm_m_s": {"a": {"300 K": [0.038, 0.37, 3.0, 20], "600 K": [0.026, 0.25, 2.4, 20], "900 K": [0.022, 0.22, 2.2, 20]}, "c": {"300 K": [0.0085, 0.085, 0.92, 12], "600 K": [0.011, 0.11, 1.1, 12], "900 K": [0.011, 0.11, 1.1, 11]}}, "fermi_level_below_the_valence_band_top_eV": {"300 K": [-0.09, -0.02, 0.05, 0.17], "600 K": [-0.26, -0.14, -0.01, 0.15], "900 K": [-0.45, -0.28, -0.09, 0.12]}, "conductivity_mass_in_electron_masses": {"300 K": [1.0, 1.0, 1.2, 1.6], "600 K": [1.4, 1.4, 1.4, 1.6], "900 K": [1.5, 1.5, 1.6, 1.7]}, "seebeck_mass_in_electron_masses": {"300 K": [1.2, 1.3, 1.6, 3.1], "600 K": [2.2, 2.2, 2.3, 2.9], "900 K": [2.6, 2.6, 2.6, 2.8]}, "highest_power_factor_over_relaxation_time_1e10_W_per_m_K2_s": {"300 K": 14, "600 K": 37, "900 K": 59}, "doping_at_that_power_factor_per_cm3": {"300 K": 1e+21, "600 K": 1e+21, "900 K": 1e+21}, "seebeck_coefficient_at_that_power_factor_microvolt_per_K": {"300 K": 88, "600 K": 146, "900 K": 186}, "with_a_coefficient_of_at_least_100_microvolt_per_K": {"highest_power_factor_over_relaxation_time_1e10_W_per_m_K2_s": {"300 K": 13}, "doping_at_that_power_factor_per_cm3": {"300 K": 7e+20}, "seebeck_coefficient_at_that_power_factor_microvolt_per_K": {"300 K": 101}}, "gap_of_these_bands_eV": 2.64}, "structure": {"cell": {"a": 3.949, "c": 19.832}, "sites": [["Na", "3a", 0, 0, 0], ["Ho", "3b", 0, 0, 0.5], ["S", "6c", 0, 0, 0.2424]], "relaxed_in": "r²SCAN", "starting_structure": "a measured one from the Crystallography Open Database"}, "ground_state": {"method": "r²SCAN", "program": "our DFT code", "energy_above_hull_meV_per_atom": 0, "magnetic_order_without_4f_moments": "none"}, "notes_on_the_results": {"notes": ["The bands have a gap of 2.64 eV, against a gap of 2.71 eV without spin–orbit coupling. The 4f electrons of Ho are held in the core. That leaves out their moments, which would scatter the carriers, and their levels, which may lie in the gap and trap them.", "Within 0.3 eV of their top, the valence bands have maxima at Γ (one valley), at Γ (one valley, 0.07 eV lower) and at Γ (one valley, 0.23 eV lower).", "The highest power factor is sought among the dopings of 10¹⁷ to 10²¹ per cm³ that give the coefficient the carriers' own sign, and leave the Fermi level within 0.5 eV of the gap. At 300, 600 and 900 K it is still rising at one of those limits. At 300 K its coefficient is under 100 μV/K in size, so the carriers' own conduction of heat would leave a poor thermoelectric.", "The remaining notes are on the crystal's structure and ground state.", "Learned potentials relaxed some other structures of this formula and put them higher, and DFT didn't calculate them, so one may still be lower."]}, "run_times": {"this_property": ["VASP, r²SCAN single point, 2 runs (4 atoms): 25 s (64 k-points, light settings) and 82 s (256 k-points) on 4 vCPUs (AMD EPYC).", "VASP, r²SCAN single point with band energies (4 atoms, 108 k-points, bands at 96 k-points): 2.1 min on 4 vCPUs (AMD EPYC).", "VASP, r²SCAN+SOC single point with band energies, 3 runs (4 atoms, 108 k-points): from 5.9 min (bands at 75 k-points) to 9.7 min (bands at 149 k-points) on 16 vCPUs (AMD EPYC), summing to 22 min.", "BoltzTraP2, band interpolation and Boltzmann transport (4 atoms, 4 bands, 242 irreducible k-points): 6 s on 4 vCPUs (AMD EPYC).", "BoltzTraP2, band interpolation and search for valleys (4 atoms, 4 bands, 242 irreducible k-points): 4 s on 4 vCPUs (AMD EPYC).", "Together these used 6.2 vCPU-hours."]}}